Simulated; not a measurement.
{"formula": "AuSbSe3", "space_group": "C2/m", "property": "relaxed structure and formation energy", "method": {"name": "r²SCAN+rVV10", "program": "dft", "known_error": "On compounds with a large volume per atom in our tests, it missed measured formation enthalpies by 0.06 eV per atom and volumes by 1.7% on average. Its competing phases and elements may have used one too. Put on one zero, their energies agreed within 0.13 meV per atom in nine of ten, but about one magnetic run in fifty ended in another state."}, "notes": ["The values with spin–orbit coupling rest on a further run, with no atom moved. All the others leave it out.", "The hull is built from a list of measured and predicted phases of these elements, in the same method. Most of those were relaxed by a learned potential and then loosely by DFT, which in a few left the potential's cell as it was.", "In our tests the cohesive energies of 22 transition metals missed by 0.4 eV per atom on average, and a compound carries its elements' errors in proportion.", "A label such as Se1 counts that element's sites, in the structure's order.", "The formation energy is relative to fcc Au, rhombohedral Sb and trigonal Se.", "Our list of phases has no other structure of this formula, so none was compared.", "Without spin–orbit coupling, a narrow gap in r²SCAN+rVV10 of a compound of Sb, Te, Hg or Tl can be too wide as well as too narrow."], "caution": "Some of these results are doubtful; see the notes after them.", "values": {"formation_energy_eV_per_atom": -0.122, "energy_above_hull_meV_per_atom": 58, "cohesive_energy_eV_per_atom": 3.07, "band_gap_eV": 0.24, "gap_is_direct": false, "least_direct_gap_eV": 0.46, "density_g_per_cm3": 6.85, "volume_Å3_per_atom": 26.94, "magnetic_order": "none", "formation_energy_with_spin_orbit_eV_per_atom": -0.12, "band_gap_with_spin_orbit_eV": 0.25, "least_direct_gap_with_spin_orbit_eV": 0.48, "dimensions_of_bonding": 3, "is_polar": false, "nearest_neighbours_Å": {"Au–Se": 2.5, "Sb–Se": 2.62}, "neighbours": {"Au": "6 Se (2 at 2.50, 2 at 2.53 and 2 at 3.43 Å) [AuSe₄ square, angles 77 to 96°]", "Sb": "6 Se (2 at 2.62, 2 at 2.89 and 2 at 3.00 Å)", "Se1": "2 Au at 2.50 Å (103° apart) and 2 Sb at 3.00 Å", "Se2": "2 Au at 2.53 and 3.43 Å and 2 Sb at 2.62 and 2.89 Å"}, "shortest_distances_of_other_pairs_Å": {"Au–Sb": 3.76, "Au–Au": 3.91, "Sb–Sb": 3.93}, "lowest_mixture_of_other_formulas": [{"formula": "SbSe2", "space_group": "C2/m", "share_of_atoms": 0.6, "formation_energy_eV_per_atom": -0.242, "structure_is_by_analogy": true}, {"formula": "AuSe", "space_group": "C2/m", "share_of_atoms": 0.4, "formation_energy_eV_per_atom": -0.088, "structure_is_from": "the Materials Project"}], "energy_above_that_mixture_meV_per_atom": 58}, "structure": {"cell": {"a": 7.119, "b": 11.38, "c": 7.518, "beta": 117.78}, "sites": [["Au", "4g", 0, 0.1718, 0], ["Sb", "4h", 0, 0.1772, 0.5], ["Se", "4i", 0.0276, 0, 0.2177], ["Se", "8j", 0.0446, 0.3273, 0.2581]], "relaxed_in": "r²SCAN+rVV10", "before_relaxation": {"source": "a calculated one from the Open Quantum Materials Database", "space_group": "C2/m", "cell": {"a": 7.112, "b": 11.466, "c": 7.576, "beta": 116.02}, "sites": [["Au", "4g", 0, 0.174, 0], ["Sb", "4h", 0, 0.1749, 0.5], ["Se", "4i", 0.0325, 0, 0.217], ["Se", "8j", 0.0505, 0.3274, 0.2625]]}}, "notes_on_the_results": {"notes": ["DFT reaches this structure both by itself and after a learned potential has taken the relaxation's first steps. No distortion of lower symmetry was looked for, except any that an order of spins or orbitals brings, so the crystal may be unstable against one.", "With a gap as narrow as this crystal's, r²SCAN+rVV10 can put the wrong valley lowest, as it does in Ge.", "Through its 6 Se, Au shares edges with 3 Au and 4 Sb, and corners with 4 Sb. Through its 6 Se, Sb shares edges with 4 Au and 3 Sb, and corners with 4 Au.", "No moments survive from a start with parallel spins.", "The band gap is indirect, from a point near k = (0.38, 0.37, 0.05) to a point near k = (0.03, 0, −0.08). The least direct gap lies at a point near k = (0.31, 0.01, 0.12). Here k is in the reciprocal axes of the conventional cell.", "Spin–orbit coupling changes the gap by at most a third, and on average narrows the direct gaps by under a third of the least one, so the bands are taken not to be inverted by it."]}, "run_times": {"relaxation_and_ground_state": ["The learned potential PET-MAD, first guess at the structure, which DFT may not use (10 atoms): 15 s on 4 vCPUs (Intel Xeon).", "r²SCAN+rVV10 single point, 5 runs (10 atoms): from 7 s (48 k-points) to 12 s (32 k-points, spin-polarised) on 4 vCPUs (AMD EPYC), summing to 48 s.", "r²SCAN+rVV10 single point, 3 runs (10 atoms): from 10 s to 11 s (both of those: 192 k-points) on 16 vCPUs (AMD EPYC), summing to 31 s.", "r²SCAN+rVV10 relaxation, 2 runs (10 atoms): 11 s (32 k-points, 5 steps) and 23 s (150 k-points, 8 steps) on 16 vCPUs (AMD EPYC).", "r²SCAN+rVV10 single point with band energies, 2 runs (10 atoms, 84 k-points): 9 s (bands at 61 k-points) and 13 s (bands at 150 k-points) on 16 vCPUs (AMD EPYC).", "r²SCAN+rVV10 single point with band energies, 2 runs (10 atoms, 84 k-points): 12 s (bands at 20 k-points) and 19 s (bands at 10 k-points) on 4 vCPUs (AMD EPYC).", "r²SCAN+rVV10+SOC single point with band energies, 2 runs (10 atoms, 48 k-points): 15 s (bands at 15 k-points) and 16 s (with a search for the band edges over many further k-points) on 16 vCPUs (AMD EPYC).", "Together these used 38 vCPU-minutes."]}}